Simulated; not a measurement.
{"material": "amorphous Sn₇₂Mg₁₅W₁₃ oxide", "family": "amorphous oxide semiconductors", "design": {"base": "Sn", "second": "W", "second_percent": 13, "third": "Mg", "third_percent": 15, "fourth": null, "fourth_percent": 0}, "nominal_atomic_percent": {"Mg": 5.03, "O": 66.44, "Sn": 24.16, "W": 4.36}, "method": "One cell of this glass, which learned potentials quenched from the melt and DFT then relaxed. One cell's values scatter about the glass's. Springs kept the hot anions from pairing. So fast a quench leaves more disorder than a real glass has, and the composition may really crystallise or unmix. VASP then calculated the cells in r²SCAN+rVV10 at one k-point, without spin. A cell counts as relaxed if no force is over 0.15 eV/Å. A learned potential proposes how the ions follow a strain or a field, and directions in which it slides are pinned. That can leave one cell's modulus a fifth too high. The moduli are Voigt's averages, an upper bound. Neighbours are counted within 1.32 times the cation's usual distance to its three nearest anions, and their means are over the cations. The mean bond length averages each kind of bond's median. The formation energy is from the elements' crystals and molecules, whose runs had their own cutoff and k-meshes, with no correction. The electrons' responses are plain r²SCAN's. ε∞ is from our DFT code, by perturbation theory on a 3×3×3 mesh, with the cells as VASP had relaxed them. The ions' part of κ is VASP's, with Born charges from a finite field at one k-point. The spectrum is VASP's, of independent electrons on a 3×3×3 mesh, with the empty bands raised by HSE06's shift. Tauc's line is fitted where α is 30,000 to 200,000 per cm, and no gap is given where it ends well below the cells' lowest transitions. The index is at 633 nm, from our DFT code's ε∞, with that spectrum's dispersion.", "check_against_measurements": {"summary": "Against measurements on dense films and bulk glasses of oxides and oxynitrides, this method's mean error, and its root-mean-square error in a change, were: density 1% low and 5% (45 cases); Young's modulus 18% low and 21% (29 cases); index 1% high and 3% (34 cases); dielectric constant κ 3% low and 37% (76 cases); Tauc gap 13% low and 23% (31 cases, and 1 with no value). Over amorphous materials of all sorts, they were 1% high and 2% for 50 bond lengths, and 1% high and 13% for 53 coordination numbers. No formation energy or thermal conductivity was compared. Those cases had ε∞ from VASP's finite field at one k-point, so the index and κ with our DFT code's ε∞ haven't been compared with measurements.", "properties": {"density": {"bar": "met", "least_change_taken_as_resolved": "12%"}, "Young's modulus": {"bar": "missed, with an error in a change of 21% (23% among films), against a bar of 11% and 64% for predicting no change", "least_change_taken_as_resolved": "26%"}, "refractive index": {"bar": "missed, with an error in a change of 4.1% among films, against a bar of 3.5% and 19% for predicting no change", "least_change_taken_as_resolved": "7%"}, "dielectric constant κ": {"bar": "missed, with an error in a change of 37% (45% among films), against a bar of 15% and 90% for predicting no change", "least_change_taken_as_resolved": "57%"}, "mean bond length": {"bar": "missed, with an error in a change of 2.7% among films, against a bar of 2% and 22% for predicting no change", "least_change_taken_as_resolved": "4%"}, "mean coordination number": {"bar": "missed, with an error in a change of 13% (15% among films), against a bar of 10% and 69% for predicting no change", "least_change_taken_as_resolved": "17%"}}}, "atoms_in_the_cell": {"Mg": 5, "O": 68, "Sn": 24, "W": 5}, "density_g_per_cm3": 6.305, "youngs_modulus_gpa": 120.907, "mean_coordination": 5.559, "mean_bond_length_angstrom": 2.028, "formation_energy_ev_per_atom": -1.966, "static_dielectric_constant": 14.727, "refractive_index": 2.053, "bulk_modulus_gpa": 105.514, "shear_modulus_gpa": 46.182, "electronic_dielectric_constant": 4.037, "hse06_gap_between_levels_at_gamma_ev": 3.116, "failures": [], "structure_from_the_learned_potential": {"cubic_cell_side_angstrom": 10.963, "positions_angstrom": {"Mg": [[2.098, 4.6, 0.931], [1.989, 6.829, 3.551], [9.293, 8.396, 7.747], [6.53, 10.506, 1.245], [4.009, 6.143, 7.613]], "O": [[1.095, 3.587, 10.488], [5.683, 1.857, 7.492], [9.35, 3.751, 10.086], [6.01, 6.591, 0.82], [3.903, 5.905, 3.785], [5.026, 3.442, 10.87], [7.069, 10.424, 7.4], [0.729, 8.575, 2.974], [5.743, 0.906, 10.945], [3.748, 5.559, 0.382], [7.217, 5.076, 10.19], [7.883, 1.808, 9.353], [5.193, 4.745, 8.541], [9.155, 10.476, 4.074], [5.255, 7.094, 6.22], [2.774, 7.656, 7.428], [4.199, 4.52, 6.269], [0.128, 6.566, 10.298], [5.322, 9.139, 4.141], [5.086, 3.316, 2.689], [0.312, 6.782, 4.976], [8.9, 1.262, 6.587], [7.74, 4.093, 7.276], [3.105, 10.931, 0.872], [8.497, 0.412, 1.282], [7.465, 8.691, 1.171], [3.033, 7.998, 4.794], [10.206, 1.113, 10.39], [4.401, 0.023, 8.711], [9.045, 6.29, 0.845], [6.39, 6.862, 3.7], [10.14, 4.154, 5.392], [2.076, 3.736, 4.025], [2.647, 2.631, 1.359], [8.287, 7.472, 9.224], [3.202, 2.689, 8.449], [6.231, 3.771, 4.807], [5.082, 6.992, 9.541], [10.637, 9.018, 0.419], [1.907, 9.886, 8.158], [3.197, 8.197, 2.164], [2.457, 5.559, 8.897], [6.653, 0.425, 4.936], [1.179, 6.022, 1.938], [0.578, 0.29, 1.871], [10.081, 4.926, 8.09], [10.928, 2.349, 8.02], [10.877, 7.249, 7.588], [1.696, 1.226, 6.589], [4.017, 10.457, 6.231], [2.425, 8.325, 10.345], [8.277, 2.245, 3.664], [7.433, 10.042, 9.968], [0.498, 9.597, 5.841], [10.265, 2.57, 1.63], [0.025, 1.453, 4.486], [1.311, 4.388, 6.683], [7.144, 2.921, 1.358], [9.363, 7.588, 3.053], [7.936, 4.957, 2.926], [5.339, 0.575, 2.518], [9.997, 10.071, 8.625], [8.805, 6.458, 6.126], [1.661, 0.731, 9.821], [4.16, 1.954, 5.185], [4.998, 9.201, 10.929], [2.737, 10.715, 3.96], [8.773, 9.077, 5.986]], "Sn": [[7.641, 6.931, 2.185], [2.397, 9.227, 6.231], [3.997, 3.903, 4.359], [4.492, 1.886, 1.21], [5.907, 3.734, 6.87], [6.312, 0.601, 9.033], [9.064, 2.995, 8.145], [0.978, 1.778, 0.484], [3.686, 1.315, 7.133], [9.886, 1.036, 2.955], [9.259, 5.758, 9.848], [10.26, 8.728, 4.491], [1.43, 7.262, 8.877], [10.748, 7.294, 1.401], [9.375, 10.248, 10.616], [1.587, 3.79, 8.57], [2.092, 9.931, 2.326], [0.897, 2.888, 5.379], [8.708, 2.292, 0.297], [6.68, 8.116, 10.297], [3.091, 10.215, 9.948], [3.979, 7.516, 0.508], [4.661, 0.1, 4.344], [0.514, 0.388, 8.115]], "W": [[10.364, 5.752, 6.236], [7.083, 3.442, 3.147], [8.018, 10.827, 5.921], [5.447, 5.069, 10.31], [4.869, 7.417, 4.548]]}}, "structure_relaxed_by_dft": {"cubic_cell_side_angstrom": 10.944, "positions_angstrom": {"Mg": [[2.097, 4.588, 0.948], [1.958, 6.792, 3.57], [9.267, 8.389, 7.749], [6.501, 10.472, 1.25], [4.002, 6.142, 7.572]], "O": [[1.098, 3.583, 10.485], [5.676, 1.861, 7.484], [9.349, 3.74, 10.08], [6.005, 6.554, 0.809], [3.87, 5.896, 3.756], [5.023, 3.43, 10.826], [7.073, 10.39, 7.389], [0.731, 8.555, 2.97], [5.736, 0.894, 10.917], [3.736, 5.542, 0.36], [7.219, 5.061, 10.141], [7.87, 1.801, 9.34], [5.181, 4.758, 8.501], [9.144, 10.457, 4.081], [5.239, 7.092, 6.177], [2.771, 7.645, 7.412], [4.164, 4.514, 6.253], [0.12, 6.578, 10.272], [5.303, 9.143, 4.108], [5.086, 3.322, 2.682], [0.285, 6.771, 4.952], [8.891, 1.263, 6.583], [7.721, 4.074, 7.251], [3.111, 10.913, 0.882], [8.47, 0.4, 1.285], [7.464, 8.667, 1.157], [3.005, 7.985, 4.783], [10.19, 1.106, 10.377], [4.394, 0.014, 8.698], [9.04, 6.26, 0.847], [6.352, 6.84, 3.649], [10.122, 4.134, 5.387], [2.059, 3.748, 4.009], [2.653, 2.623, 1.368], [8.286, 7.458, 9.217], [3.2, 2.683, 8.448], [6.219, 3.786, 4.796], [5.083, 6.992, 9.504], [10.625, 9.013, 0.438], [1.9, 9.865, 8.161], [3.221, 8.179, 2.189], [2.462, 5.556, 8.879], [6.642, 0.434, 4.938], [1.176, 6.007, 1.939], [0.578, 0.281, 1.877], [10.036, 4.92, 8.074], [10.912, 2.352, 8.014], [10.858, 7.237, 7.557], [1.697, 1.231, 6.596], [4.02, 10.443, 6.22], [2.421, 8.307, 10.346], [8.274, 2.237, 3.668], [7.423, 10.016, 9.943], [0.505, 9.592, 5.821], [10.249, 2.569, 1.64], [0.044, 1.45, 4.479], [1.294, 4.402, 6.684], [7.126, 2.927, 1.353], [9.335, 7.585, 3.042], [7.958, 4.947, 2.931], [5.342, 0.595, 2.517], [9.986, 10.044, 8.628], [8.751, 6.423, 6.102], [1.661, 0.725, 9.822], [4.148, 1.968, 5.179], [4.991, 9.184, 10.922], [2.733, 10.714, 3.953], [8.773, 9.044, 5.981]], "Sn": [[7.635, 6.903, 2.172], [2.398, 9.222, 6.225], [3.986, 3.909, 4.336], [4.506, 1.896, 1.2], [5.883, 3.734, 6.848], [6.308, 0.591, 9.006], [9.045, 2.987, 8.135], [0.977, 1.777, 0.5], [3.684, 1.311, 7.129], [9.879, 1.028, 2.956], [9.245, 5.74, 9.835], [10.248, 8.698, 4.491], [1.431, 7.255, 8.858], [10.733, 7.281, 1.4], [9.352, 10.229, 10.613], [1.589, 3.788, 8.569], [2.094, 9.908, 2.328], [0.902, 2.892, 5.377], [8.69, 2.286, 0.303], [6.667, 8.104, 10.271], [3.094, 10.194, 9.945], [3.976, 7.494, 0.523], [4.654, 0.12, 4.335], [0.508, 0.392, 8.122]], "W": [[10.324, 5.741, 6.235], [7.083, 3.438, 3.149], [8.022, 10.806, 5.901], [5.442, 5.065, 10.276], [4.838, 7.418, 4.506]]}}, "run_times": ["r²SCAN response to a field in our DFT code, 4 runs (98 to 102 atoms): 30 to 36 s each on one H100."]}